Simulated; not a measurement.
{"formula": "Na3CdIn3Br8", "space_group": "R-3m", "property": "relaxed structure and formation energy", "method": {"name": "r²SCAN+rVV10", "program": "dft"}, "notes": ["A learned potential took the relaxation's first steps, and DFT finished it. No distortion of lower symmetry was looked for, except any that an order of spins or orbitals brings, so the crystal may be unstable against one.", "The hull is built from a list of measured and predicted phases of these elements, in the same method. Most of those were relaxed by a learned potential and then loosely by DFT, which in a few left the potential's cell as it was.", "A label such as Br1 counts that element's sites, in the structure's order.", "The formation energy is relative to bcc Na, hcp Cd, fcc In and solid Br₂.", "Our list of phases has no other structure of this formula, so none was compared.", "The gap of a halide in r²SCAN+rVV10 is typically 25 to 35% too narrow, by our tests."], "values": {"formation_energy_eV_per_atom": -1.179, "energy_above_hull_meV_per_atom": 48, "cohesive_energy_eV_per_atom": 2.81, "band_gap_eV": 2.42, "gap_is_direct": false, "least_direct_gap_eV": 2.93, "density_g_per_cm3": 4.1, "volume_Å3_per_atom": 31.49, "magnetic_order": "none", "dimensions_of_bonding": 3, "is_polar": false, "nearest_neighbours_Å": {"Cd–Br": 2.8, "Na–Br": 2.94, "In–Br": 3.28}, "neighbours": {"Na": "6 Br (2 at 2.94 and 4 at 2.95 Å) [NaBr₆ octahedron, angles 83 to 97°]", "Cd": "6 Br at 2.80 Å [CdBr₆ octahedron]", "In": "6 Br at 3.28 Å [InBr₆ octahedron, angles 75 to 105°]", "Br1": "3 Na at 2.94 Å and 3 In at 3.28 Å", "Br2": "1 Cd at 2.80 Å, 2 Na at 2.95 Å and 2 In at 3.28 Å"}, "lowest_mixture_of_other_formulas": [{"formula": "NaBr", "space_group": "Fm-3m", "share_of_atoms": 0.4, "formation_energy_eV_per_atom": -1.8, "structure_is_from": "the Materials Project"}, {"formula": "CdInBr3", "space_group": "Pnma", "share_of_atoms": 0.333, "formation_energy_eV_per_atom": -0.927, "structure_is_from": "the Materials Project"}, {"formula": "InBr", "space_group": "Cmcm", "share_of_atoms": 0.267, "formation_energy_eV_per_atom": -0.741, "structure_is_from": "the Materials Project"}], "energy_above_that_mixture_meV_per_atom": 48}, "structure": {"cell": {"a": 8.416, "c": 23.102}, "sites": [["Na", "9d", 0.5, 0, 0.5], ["Cd", "3b", 0, 0, 0.5], ["In", "9e", 0.5, 0, 0], ["Br", "6c", 0, 0, 0.2381], ["Br", "18h", 0.1587, 0.8413, 0.5687]], "relaxed_in": "r²SCAN+rVV10", "before_relaxation": {"source": "a calculated one from the Alexandria database", "space_group": "R-3m", "cell": {"a": 8.694, "c": 23.161}, "sites": [["Na", "9d", 0.5, 0, 0.5], ["Cd", "3b", 0, 0, 0.5], ["In", "9e", 0.5, 0, 0], ["Br", "6c", 0, 0, 0.2388], ["Br", "18h", 0.1565, 0.8435, 0.5688]]}}, "notes_on_the_results": {"notes": ["Through its 6 Br, Na shares edges with 4 Na, 2 Cd and 4 In, and corners with 6 In. Through its 6 Br, Cd shares edges with 6 Na and 6 In. Through its 6 Br, In shares edges with 4 Na, 2 Cd and 4 In, and corners with 6 Na.", "No moments survive from a start with parallel spins.", "The band gap is indirect, from the zone-boundary point k = (0, 0, 1.5) to Γ. The least direct gap lies at the zone-boundary point k = (0, 0, 1.5). Here k is in the reciprocal axes of the conventional cell."], "on_the_method": {"known_error": "On compounds with a large volume per atom in our tests, it missed measured formation enthalpies by 0.06 eV per atom and volumes by 1.7% on average. Its competing phases and elements may have used any of our builds. Put on one zero, their energies agreed within 0.13 meV per atom in nine of ten, but about one magnetic run in fifty ended in another state."}}, "run_times": {"relaxation_and_ground_state": ["The learned potential PET-MAD, first guess at the structure, which DFT may not use (15 atoms): 9 s on 4 vCPUs (Intel Xeon).", "r²SCAN+rVV10 single point (15 atoms, 25 k-points, spin-polarised): 10 s on 4 vCPUs (AMD EPYC).", "r²SCAN+rVV10 relaxation, 2 runs (15 atoms): 6 s (108 k-points, 2 steps) and 11 s (25 k-points, 5 steps) on 16 vCPUs (Intel Xeon).", "r²SCAN+rVV10 single point with band energies, 2 runs (15 atoms, 25 k-points): 8 s (bands at 36 k-points) and 10 s (bands at 24 k-points) on 16 vCPUs (Intel Xeon).", "Together these used 11 vCPU-minutes."]}}